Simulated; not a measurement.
{"formula": "YMnO3", "space_group": "Pnma", "property": "dielectric response", "method": {"name": "r²SCAN+U (U = 1.7 eV on Mn) finite displacements for the vibrations and the Born charges, by forces and Berry phases, and HSE06 perturbation theory for the electronic permittivity, at 0 K, in its magnetic order", "program": "dft", "known_error": "In our tests of this method on magnetic insulators in which HSE06 gave a value, most of them with a U, the electronic permittivity was typically 5% from the measured one (12 crystals, whose mean errors reached 10%), and the static one typically 7% (15, many measured at room temperature, whose mean errors reached 21%)."}, "notes": ["Perturbation theory here doesn't take r²SCAN with spin, so the electronic permittivity is HSE06's, on the same structure.", "The indices and the reflectance, at normal incidence, hold well below the gap and above the vibrations, and the polarisability is by Clausius and Mossotti's relation. A single permittivity is a mean over directions, and the single index and the reflectance follow from the mean electronic permittivity. The principal indices are listed lowest first, and the birefringence is their spread.", "Tensors have x along a and y in the plane of a and b, and a Born tensor is that of the atom at its site's listed position, with a row for each direction of the field. An element's sites are numbered in the structure's order.", "The listed frequencies are harmonic, at Γ and transverse, with each degenerate set given once. Stability away from Γ wasn't calculated.", "The remaining notes are on the crystal's structure and ground state.", "A real form can lie above another if it is made at high pressure or temperature. DFT can also misrank two forms, as r²SCAN puts rutile above anatase, and hcp Co above bcc.", "In our tests on oxides, the gap in r²SCAN with a U missed measured ones by 0.5 eV on average, and was about as often too wide as too narrow.", "r²SCAN+U can choose the wrong magnetic order, or give one to a crystal that really has none."], "caution": "Some of these results are doubtful; see the notes after them.", "values": {"static_permittivity": 17.3, "electronic_permittivity": 4.92, "ionic_permittivity": 12.3, "refractive_index": 2.22, "principal_refractive_indices": [2.183, 2.2, 2.268], "birefringence": 0.085, "reflectance_below_the_gap": 0.143, "electronic_polarisability_Å3_per_formula_unit": 7.69, "static_permittivity_tensor": [[15.0, 0, 0], [0, 16.9, 0], [0, 0, 19.8]], "electronic_permittivity_tensor": [[4.77, 0, 0], [0, 4.84, 0], [0, 0, 5.14]], "born_charges_e": [{"site": "Y", "mean": 3.81, "tensor": [[3.68, 0, -0.2], [0, 3.66, 0], [0.71, 0, 4.09]]}, {"site": "Mn", "mean": 3.3, "tensor": [[2.91, -0.43, -0.29], [-0.31, 3.43, -0.32], [-0.03, 0.29, 3.57]]}, {"site": "O1", "mean": -2.33, "tensor": [[-1.86, 0, -0.07], [0, -3.12, 0], [-0.12, 0, -2.01]]}, {"site": "O2", "mean": -2.39, "tensor": [[-2.37, 0, 0.63], [0.11, -1.99, 0.06], [0.2, 0.21, -2.83]]}], "infrared_active_frequencies_cm-1": [120, 143, 177, 180, 203, 228, 238, 259, 281, 297, 320, 334, 335, 338, 361, 371, 410, 469, 500, 522, 525, 531, 569, 571, 577], "permittivity_that_each_adds": [0.0, 0.19, 1.95, 0.06, 1.77, 0.04, 1.34, 1.83, 0.01, 0.01, 0.06, 0.16, 0.22, 0.04, 1.02, 1.54, 0.42, 0.63, 0.0, 0.19, 0.01, 0.01, 0.3, 0.1, 0.43], "other_optical_frequencies_cm-1": [103, 148, 149, 165, 170, 182, 196, 209, 218, 266, 274, 288, 317, 319, 322, 327, 338, 339, 357, 388, 390, 448, 461, 466, 482, 506, 528, 536, 569, 581, 593, 626], "highest_polar_longitudinal_frequency_cm-1": 705}, "measured": ["Measured: highest zone-centre phonon 617.3 cm⁻¹ (powder, polarized micro-Raman at room temperature).", "Measured on YMnO3 (hexagonal, P63cm): refractive index 4 (far infrared, 15 to 50 cm-1, far-infrared transmission).", "Measured on YMnO3 (Pnma): static permittivity 20 (film, 150 nm, along b, capacitance at 100 kHz)."], "structure": {"cell": {"a": 5.834, "b": 7.388, "c": 5.279}, "sites": [["Y", "4c", 0.0831, 0.25, 0.4822], ["Mn", "4a", 0, 0, 0], ["O", "4c", 0.4602, 0.25, 0.6146], ["O", "8d", 0.1731, 0.5544, 0.7017]], "relaxed_in": "r²SCAN+U (U = 1.7 eV on Mn)", "starting_structure": "a calculated one from the Materials Project"}, "ground_state": {"method": "r²SCAN+U", "program": "dft", "energy_above_hull_meV_per_atom": 7, "magnetic_order": "ferromagnetic"}, "notes_on_the_results": {"notes": ["Of the 12.3 that the ions add to the mean permittivity, 1.95 comes from the vibration at 177 cm⁻¹ (kinetic energy 43% O, 37% Y and 20% Mn), 1.83 from that at 259 cm⁻¹ (52% O, 37% Mn and 10% Y) and 1.77 from that at 203 cm⁻¹ (48% Y, 27% O and 25% Mn). The lowest vibration that adds 0.1 or more is at 143 cm⁻¹ (56% Y and 37% Mn), and adds 0.19. The polar vibrations' mean frequency, weighted by what each adds and taken over inverse squares, is 248 cm⁻¹.", "The lowest optical vibration's kinetic energy is 70% Y and 22% Mn, and the highest one's 97% O.", "Where the gap without exact exchange is narrow or closed, as it is here, HSE06's electronic permittivity can be far off.", "The structure's symmetry forbids piezoelectricity.", "For comparison, the crystal was relaxed again and calculated wholly in PBEsol, with a U of 3.9 eV on Mn. Its volume there is 0.9% smaller. Its gap on the k-mesh is then 0.52 eV. That gives a mean electronic permittivity of 6.45 and a static one of 19.0, with the lowest vibration at 101 cm⁻¹. That relaxation, and any run in PBEsol with phonons or Berry phases, count in this record's times, but not in its values.", "The remaining notes are on the crystal's structure and ground state.", "The crystal lies 7 meV per atom above another structure of this formula, a measured one (COD 2011820) in space group P6_3cm.", "The gap depends on the magnetic order: on the k-points of the final runs in r²SCAN+U, an order with opposed spins at +4.5 meV per Mn has a gap about 0.9 eV wider than the given order's."]}, "run_times": {"this_property": ["r²SCAN+U finite-difference Γ-point phonons with their ground state (20 atoms, 160 k-points, spin-polarised): 14 min on 16 vCPUs (AMD EPYC).", "r²SCAN+U single point with Berry-phase polarisation, 18 runs (20 atoms, 245 k-points, spin-polarised): 76 s to 3.7 min each on 16 vCPUs (AMD EPYC), summing to 55 min.", "HSE06 single point (20 atoms, 36 k-points, spin-polarised): 2.8 min on 16 vCPUs (AMD EPYC).", "HSE06 DFPT permittivity and Born charges with their ground state (20 atoms, 36 k-points, 144-point k-mesh for the field's response in a reduced basis, 12-point k-mesh for the exact exchange in that response, spin-polarised): 83 min on 32 vCPUs (AMD EPYC).", "PBEsol+U single point, 5 runs (20 atoms, spin-polarised): from 8 s (24 k-points, light settings) to 37 s (54 k-points) on 4 vCPUs, summing to 1.7 min.", "PBEsol+U single point (20 atoms, 192 k-points, spin-polarised): 12 s on 16 vCPUs (AMD EPYC).", "PBEsol+U search for the lowest filling of the orbitals, 2 runs (20 atoms, 18 k-points, spin-polarised, light settings): 9 to 12 s each on 4 vCPUs (AMD EPYC).", "PBEsol+U relaxation (20 atoms, 90 k-points, spin-polarised, 6 steps): 17 s on 16 vCPUs (AMD EPYC).", "PBEsol+U single point with band energies, 3 runs (20 atoms, 180 k-points, spin-polarised): from 12 s (bands at 15 k-points) to 22 s (bands at 128 k-points) on 16 vCPUs (AMD EPYC), summing to 46 s.", "PBEsol+U DFPT Γ-point phonons, permittivity and Born charges with their ground state (20 atoms, 180 k-points, 720-point k-mesh for the field's response in a reduced basis, spin-polarised): 39 min on 16 vCPUs (AMD EPYC).", "Together these used 75 vCPU-hours."]}}